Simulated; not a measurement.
{"formula": "MgPd5Au2", "space_group": "Pbam", "property": "band gap", "method": {"name": "HSE06, without phonons or spin–orbit coupling", "program": "dft", "known_error": "In our tests HSE06 closed several narrow gaps, of up to 0.3 eV, and an optical one of 0.75 eV. A zero can also be false where the real crystal has a lower symmetry."}, "values": {"band_gap_eV": 0.0, "band_gap_with_spin_orbit_eV": null}, "structure": {"cell": {"a": 5.59, "b": 11.194, "c": 4}, "sites": [["Mg", "2a", 0, 0, 0], ["Pd", "2c", 0, 0.5, 0], ["Pd", "4g", 0.0067, 0.2487, 0], ["Pd", "4h", 0.2433, 0.8766, 0.5], ["Au", "4h", 0.2444, 0.6256, 0.5]], "relaxed_in": "r²SCAN", "starting_structure": "a calculated one from the Open Quantum Materials Database"}, "ground_state": {"method": "r²SCAN", "program": "dft", "energy_above_hull_meV_per_atom": 0, "band_gap_eV": 0.0, "band_gap_with_spin_orbit_eV": 0.0, "magnetic_order": "none"}, "notes_on_the_results": {"notes": ["HSE06 with spin–orbit coupling wasn't run, since so plain a metal would have no gap with it either."]}, "run_times": {"this_property": ["HSE06 single point with band energies (16 atoms, 64 k-points, bands at 8 k-points): 43 s on 16 vCPUs (AMD EPYC)."]}}